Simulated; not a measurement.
{"formula": "BaSi6", "space_group": "Cmcm", "property": "electron–phonon coupling and superconductivity", "method": {"name": "Harmonic phonons and their coupling to the electrons by linear response in r²SCAN, without spin–orbit coupling, and then the isotropic Eliashberg equations, with an assumed μ* of 0.13, the conventional value (arXiv:cond-mat/9604124), which we take at the phonons' root mean square energy", "program": "dft", "known_error": "In our tests on 39 superconductors it gave 0.3 to 5.5 times the measured transition temperature, and typically 1.3 times, on 20 its λ was typically 1.5 times the value inferred from experiment, and a few metals that hardly superconduct, or don't, got transitions of up to 12 K."}, "notes": ["The mesh of phonons stands for a supercell 12 Å wide. The electrons' smearing of 0.4 eV, with which the phonons were calculated, can hide a weak charge-density wave. For the sums over the Fermi surface, the phonons and their coupling were interpolated onto a much denser mesh.", "Our own script gets the gap at 0 K, which is Δ and not 2Δ, from the isotropic transition by Mitrović's fit, the coherence length from that gap, and the penetration depth from λ and the plasma energy, as means over directions for a crystal without defects.", "The remaining notes are on the crystal's structure and ground state.", "The measured crystal that matches it was made under high pressure, and may be only metastable at normal pressure."], "caution": "Some of these results are doubtful; see the notes after them.", "values": {"electron_phonon_coupling_lambda": 0.64, "lambda_by_the_element_that_moves": {"Ba": 0.18, "Si": 0.46}, "three_lowest_branches_share_of_lambda_percent": 22, "most_strongly_coupled_share_of_the_zone_that_gives_half_of_lambda_percent": 44, "superconducting_temperature_K": 3.8, "superconducting_temperature_at_other_mu_star_K": {"0.10": 5.5, "0.16": 2.5}, "superconducting_temperature_anisotropic_K": 4.3, "superconducting_temperature_by_mcmillans_formula_K": 4.5, "superconducting_temperature_by_allen_and_dynes_formula_K": 4.6, "superconducting_gap_meV": 0.58, "gap_spread_percent": 51, "london_penetration_depth_nm": 58, "coherence_length_nm": 140, "sommerfeld_coefficient_with_phonon_enhancement_mJ_per_K2_per_mol_of_formula_units": 9.7, "states_of_both_spins_at_fermi_level_per_eV_per_atom": 0.36, "plasma_energy_eV": 4.4, "root_mean_square_fermi_speed_1e6_m_per_s": 0.64, "coupling_weighted_logarithmic_mean_phonon_energy_meV": 19, "coupling_weighted_root_mean_square_phonon_energy_meV": 28, "lambda_times_mean_square_phonon_energy_meV2": 490, "phonon_energy_below_which_half_of_lambda_lies_meV": 19, "highest_phonon_energy_meV": 51}, "structure": {"cell": {"a": 4.449, "b": 10.467, "c": 12.052}, "sites": [["Ba", "4c", 0, 0.2216, 0.25], ["Si", "8f", 0, 0.0614, 0.6482], ["Si", "8f", 0, 0.2538, 0.538], ["Si", "8f", 0, 0.4771, 0.5971]], "relaxed_in": "r²SCAN", "starting_structure": "a measured one from the Crystallography Open Database"}, "ground_state": {"method": "r²SCAN", "program": "dft", "energy_above_hull_meV_per_atom": 104, "magnetic_order": "none"}, "notes_on_the_results": {"notes": ["The density of states is averaged over much less than 0.1 eV, and a mean over that range differs from it.", "The anisotropic transition temperature is from equations that let the gap vary over the Fermi surface, and follow the density of states away from the Fermi level. At a quarter of that temperature, the middle 90% of the states at the Fermi level have gaps of 0.46 to 0.78 meV, a spread of 51% of their mean.", "With an eighth of the points on the mesh for the Fermi surface, λ comes out within 1%, and the transition within 0.1 K. The full mesh's density of states is within 3% of the converged one. The phonons' own mesh wasn't refined. The phonons were calculated directly at none of the wavevectors that would double the primitive cell, so an instability there could be missed."]}, "run_times": {"this_property": ["r²SCAN single point (14 atoms, 30 k-points): 6 s on 4 vCPUs (AMD EPYC).", "r²SCAN single point (14 atoms, 300 k-points): 7 s on 16 vCPUs (AMD EPYC).", "r²SCAN relaxation (14 atoms, 180 k-points, 2 steps): 6 s on 16 vCPUs (AMD EPYC).", "r²SCAN DFPT electron–phonon coupling with its ground state, Boltzmann resistivity and Eliashberg equations (14 atoms, 243 k-points, 9-point q-mesh, 4,608-point fine k- and q-mesh): 35 min on 60 vCPUs (Intel Xeon).", "Together these used 35 vCPU-hours."]}}